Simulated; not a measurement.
{"formula": "Sc3Mn2PdGe3", "space_group": "Amm2", "property": "magnetic ground state among collinear orders", "method": {"name": "r²SCAN", "program": "dft", "known_error": "On metals of V to Ni other than oxides and halides in our tests, it told rightly whether a magnet has a net moment or is an antiferromagnet in 82 of 96, made strong magnets' net moments 14% too large on average, and gave moments to 13 of 22 that have no magnetic order. Its competing phases and elements may have used any of our builds. Put on one zero, their energies agreed within 0.13 meV per atom in nine of ten, but about one magnetic run in fifty ended in another state."}, "notes": ["The moments are spins alone, and a site's is that within a sphere whose radius is about 0.4 of its atom's shortest bond.", "A label such as Sc2 counts that element's sites, in the structure's order.", "Plain r²SCAN's moments in the antiferromagnetic metals that we tested were about right where the measured ones are large, but 1 to 2 μB too high where those are about 2 μB or less. Plain r²SCAN also gives moments, small or large, to many metals that have no magnetic order."], "caution": "Some of these results are doubtful; see the notes after them.", "values": {"magnetic_order": "antiferromagnetic", "kind_of_order_is_decided_in_this_method": true, "net_moment_μB_per_formula_unit": 0.0, "site_moments_μB": {"Sc2": [0.06, -0.06], "Mn": [3.63, -3.63], "Ge2": [0.04, -0.04]}, "list_of_orders": [{"order": "the ground state's order (spins opposed in all of the Mn–Mn pairs at 2.86 Å, none at 3.95 Å and none at 4.52 Å)", "energy_meV_per_magnetic_atom": -32}, {"order": "spins opposed in none of the Mn–Mn pairs at 2.86 Å, none at 3.95 Å and half at 4.52 Å", "energy_meV_per_magnetic_atom": -2.2}, {"order": "parallel spins", "energy_meV_per_magnetic_atom": 0}, {"order": "spins opposed in none of the Mn–Mn pairs at 2.86 Å, none at 3.95 Å and all at 4.52 Å", "energy_meV_per_magnetic_atom": 26}]}, "structure": {"cell": {"a": 3.98, "b": 11.641, "c": 6.713}, "sites": [["Sc", "2a", 0, 0, 0], ["Sc", "4d", 0, 0.2083, 0.3588], ["Mn", "4e", 0.5, 0.1202, 0.6929], ["Pd", "2b", 0.5, 0, 0.3211], ["Ge", "2a", 0, 0, 0.5761], ["Ge", "4e", 0.5, 0.1692, 0.0686]], "relaxed_in": "r²SCAN", "starting_structure": "a calculated one from the Open Quantum Materials Database"}, "ground_state": {"method": "r²SCAN", "program": "dft", "energy_above_hull_meV_per_atom": 0}, "notes_on_the_results": {"notes": ["By their coarse meshes of k-points, the list's energies can be several meV off.", "Spins are opposed in all of the Mn–Mn pairs at 2.80 Å and in none at 3.98 Å. The spins form (010) layers 2.8 to 3.0 Å apart, two up and two down.", "This is the lowest state found from nine collinear starts. The list's distances and energies, per Mn, are from rougher runs with fewer k-points, on the structure relaxed from parallel spins. With the two compared states relaxed and with the full k-points, this state lies 42 meV per Mn below parallel spins. The list leaves out further states, from +29 up."]}}